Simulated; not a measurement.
{"formula": "SrPt3Sn2", "space_group": "P6/mmm", "property": "orbital make-up of the electronic states", "method": {"name": "r²SCAN, with Löwdin's projections of the states", "program": "our DFT code", "known_error": "In our tests on 61 crystals, our DFT code and VASP agreed within 0.05 eV on a centre and 1 point on a share nine times in ten, but another choice of orbitals often changes a share by 10 to 60% of itself, and typically moves a centre by 0.1 eV, or by 0.3 for an early metal's d and 0.7 for a metal's p."}, "notes": ["Our DFT code projects the states on free atoms' orbitals, made orthogonal by Löwdin's method, and our own script averages over energy, so counts and shares are approximate.", "A shell's centre is the mean energy of the middle 80% of its filled states, over all its element's atoms, and its marks are the means around their 10% and 90% points. Its count includes its share of the bonds, so a formally empty shell has one too.", "Energies are from the Fermi level, and states are counted down to −12 eV, or −17 for Sn 5s and Sn 5p. A shell may have gaps between its marks, so its centre is a mean and needn't be a level. Weight in a distant band can pull a mark far out, and the centre too.", "Densities of states are of both spins, and are converged to about 5%, except beside narrow peaks and in dips. Those at the Fermi level are averaged over about 0.1 eV, so beside a steep edge they take in its tail.", "The rest of the states lies in shells that aren't named, such as most elements' outer s, or in no orbital, as between the atoms. Most metals' empty p shells aren't projected on, so their neighbours' counts and shares take in part of that weight.", "The empty d shell of Sr is projected on for the shares, and not for the counts.", "The d shell of Sr is wide enough to take in part of the neighbours' states, so its weight at the Fermi level can be too high.", "These states are calculated without spin–orbit coupling, which would split Pt 5d and Sn 5p."], "structure": {"cell": {"a": 5.927, "c": 4.199}, "sites": [["Sr", "1a", 0, 0, 0], ["Pt", "3g", 0.5, 0, 0.5], ["Sn", "2c", "1/3", "2/3", 0]], "relaxed_in": "r²SCAN", "starting_structure": "a calculated one from the Alexandria database"}, "values": {"filled_shells": {"Pt 5d": {"electrons_per_atom": 9.1, "centre_eV": -3.54, "lower_mark_eV": -5.5, "upper_mark_eV": -1.9}, "Sn 5s": {"electrons_per_atom": 1.4, "centre_eV": -8.45, "lower_mark_eV": -10.6, "upper_mark_eV": -2.5}, "Sn 5p": {"electrons_per_atom": 2.9, "centre_eV": -4.15, "lower_mark_eV": -7.2, "upper_mark_eV": -0.8}}, "states_at_the_fermi_level_per_eV_per_atom": 0.76, "mean_states_per_eV_per_atom_in_ranges_from_the_fermi_level": {"−1.5 to 0 eV": 0.36, "−0.3 to 0 eV": 0.63, "0 to 0.3 eV": 0.5, "0 to 1.5 eV": 0.41}, "shares_at_the_fermi_level_percent": {"Pt 5d": 44, "Sn 5p": 24, "Sr 4d": 11, "Sn 5s": 4, "the rest": 16}, "states_at_the_fermi_level_per_eV_per_atom_of_its_element": {"Sr 4d": 0.5, "Pt 5d": 0.68, "Sn 5s": 0.091, "Sn 5p": 0.55}}, "ground_state": {"method": "r²SCAN", "program": "our DFT code", "energy_above_hull_meV_per_atom": 125, "magnetic_order": "none"}, "notes_on_the_results": {"notes": ["Within 1.5 eV of the Fermi level the density of states, per eV and atom and averaged over about 0.1 eV, is highest (0.77) at −0.05 eV. It stays above half of that from −0.28 to +0.18 eV. Within 1.5 eV of the Fermi level it is lowest (0.19) at −0.60 eV."]}, "run_times": {"this_property": ["Our DFT code, r²SCAN single point with density of states, 2 runs (6 atoms, 441 k-points, 2,704-point k-mesh for the density of states): 45 to 50 s each on 4 vCPUs (Intel Xeon).", "Of these, the runs added for the analysis of the shells (methods run: r²SCAN) used 3.0 vCPU-minutes.", "Of these, the runs added for the analysis of the Fermi level (methods run: r²SCAN) used 3.3 vCPU-minutes.", "A calculation may also rest on runs that weren't added for it."]}}